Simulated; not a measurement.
{"formula": "Pt3BiSbSe2", "space_group": "C2/m", "property": "Mössbauer parameters", "of": {"nucleus": "121Sb"}, "method": {"name": "r²SCAN", "program": "dft", "known_error": "In our tests its isomer shifts missed 16 measured ones by 0.5 mm/s on average, and its quadrupole couplings missed 83 measured ones of various elements, three of them Sb's, by 10% in the median."}, "notes": ["The parameters are for atoms at rest. Velocities are for the γ ray of 37.13 keV. The coupling is eQVzz, for the ground level's tabulated quadrupole moment Q of −543 mb (Stone, IAEA, INDC(NDS)-0833, 2021).", "The isomer shift is against InSb, from the density at the nucleus by a straight line that is fitted to the measured shifts of 16 sites. In our tests that line put InSb itself at +0.47 mm/s, and not at zero. How well it ranks similar crystals hasn't been tested.", "Spin–orbit coupling is left out, which can move the gradients at and beside Pt, Bi and Sb. In our tests it moved some heavy elements' by next to nothing, and Bi's in Bi₂Se₃ by over half."], "values": {"sites": {"Sb": {"isomer_shift_mm_per_s": -1.7, "quadrupole_coupling_mm_per_s": 2.67, "Vzz_1e21_V_per_m2": -6.08, "asymmetry": 0.04, "Vzz_axis": "towards a neighbouring Pt"}}}, "structure": {"cell": {"a": 12.011, "b": 8.577, "c": 8.381, "beta": 134.17}, "sites": [["Pt", "4e", 0.25, 0.25, 0], ["Pt", "4g", 0, 0.2001, 0], ["Pt", "4i", 0.45, 0, 0.6457], ["Bi", "4i", 0.3086, 0, 0.815], ["Sb", "4i", 0.2452, 0, 0.2089], ["Se", "8j", 0.032, 0.2143, 0.3246]], "relaxed_in": "r²SCAN", "starting_structure": "a calculated one, made by putting other elements into a structure from the Materials Project or the Crystallography Open Database and relaxing it with the learned potential PET-OMat"}, "ground_state": {"method": "r²SCAN", "program": "dft", "energy_above_hull_meV_per_atom": 48, "magnetic_order": "none"}, "notes_on_the_results": {"notes": ["By Löwdin's projections, Sb's valence shell holds 1.79 s and 3.09 p electrons, of which the p orbital along the axis of Vzz holds 1.03 electrons, and the two across it 1.03 each on average. These counts move charge from anions to cations, so they compare only between sites with like neighbours, and to about 0.03 electron. In our tests an imbalance of under 0.2 electron followed the gradient poorly. In a few test crystals an s electron was worth about −19 mm/s of shift, and a p electron +1."]}, "run_times": {"this_property": ["r²SCAN single point with electric field gradients, 2 runs (14 atoms): 12 s (288 k-points) and 35 s (648 k-points) on 16 vCPUs.", "r²SCAN single point (14 atoms, 288 k-points): 45 s on 16 vCPUs (Intel Xeon).", "Together these used 25 vCPU-minutes."]}}